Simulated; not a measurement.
{"formula": "Sr2Pt4Sn3As", "space_group": "P-4m2", "property": "relaxed structure and formation energy", "method": {"name": "r²SCAN", "program": "our DFT code", "known_error": "On alloys and other crystals with few anions or none in our tests, it missed measured formation enthalpies by 0.05 eV per atom and volumes by 1.5% on average. Its competing phases and elements may have used any of our builds. Put on one zero, their energies agreed within 0.13 meV per atom in nine of ten, but about one magnetic run in fifty ended in another state."}, "notes": ["A learned potential took the relaxation's first steps, and DFT finished it. No distortion of lower symmetry was looked for, except any that an order of spins or orbitals brings, so the crystal may be unstable against one.", "The values with spin–orbit coupling rest on a further run, with no atom moved. All the others leave it out. In our tests on six compounds, our DFT code and VASP differed by 0.01 eV per atom on average in the coupling's effect on the formation energy.", "The hull is built from a list of measured and predicted phases of these elements, in the same method. Most of those were relaxed by a learned potential and then loosely by DFT, which in a few left the potential's cell as it was.", "In our tests the cohesive energies of 22 transition metals missed by 0.4 eV per atom on average, and a compound carries its elements' errors in proportion.", "The states at the Fermi level are averaged over about 0.1 eV.", "A label such as Pt1 counts that element's sites, in the structure's order.", "Our list of phases has no other structure of this formula, so none was compared.", "r²SCAN puts grey tin, the reference for Sn, about 0.1 eV per atom too far below white tin, the metal (against the real difference in Mehl et al., arXiv:2010.07168). So a metal's formation energy can be about 0.1 eV too high for each Sn atom, as our fit to measured intermetallics also finds, with a wide scatter. That changes its energy above the hull only where elemental Sn is a competing phase."], "structure": {"cell": {"a": 4.674, "c": 10.34}, "sites": [["Sr", "2g", 0, 0.5, 0.253], ["Pt", "1a", 0, 0, 0], ["Pt", "1b", 0.5, 0.5, 0], ["Pt", "2g", 0, 0.5, 0.6173], ["Sn", "1c", 0.5, 0.5, 0.5], ["Sn", "2g", 0, 0.5, 0.8747], ["As", "1d", 0, 0, 0.5]], "relaxed_in": "r²SCAN", "before_relaxation": {"source": "a calculated one from the Alexandria database", "space_group": "P-4m2", "cell": {"a": 4.681, "c": 10.546}, "sites": [["Sr", "2g", 0, 0.5, 0.2509], ["Pt", "1a", 0, 0, 0], ["Pt", "1b", 0.5, 0.5, 0], ["Pt", "2g", 0, 0.5, 0.6213], ["Sn", "1c", 0.5, 0.5, 0.5], ["Sn", "2g", 0, 0.5, 0.8744], ["As", "1d", 0, 0, 0.5]]}}, "values": {"formation_energy_eV_per_atom": -0.82, "energy_above_hull_meV_per_atom": 82, "cohesive_energy_eV_per_atom": 4.72, "band_gap_eV": 0.0, "states_at_fermi_level_per_eV_per_atom": 0.43, "unenhanced_sommerfeld_coefficient_mJ_per_K2_per_mol_of_atoms": 1.02, "density_g_per_cm3": 10.19, "volume_Å3_per_atom": 22.59, "magnetic_order": "none", "formation_energy_with_spin_orbit_eV_per_atom": -0.792, "band_gap_with_spin_orbit_eV": 0.0, "states_at_fermi_level_with_spin_orbit_per_eV_per_atom": 0.44, "dimensions_of_bonding": 3, "is_polar": false, "nearest_neighbours_Å": {"Pt–As": 2.63, "Pt–Sn": 2.63, "Sr–Sn": 3.46}, "neighbours": {"Sr": "6 Sn (2 at 3.46 and 4 at 3.56 Å), 2 As at 3.46 Å and 9 Pt (4 at 3.51, 4 at 3.57 and 1 at 3.77 Å) [1 more Sn at 3.91 Å]", "Pt1 and Pt2": "4 Sn at 2.67 Å, 4 Pt at 3.31 Å and 4 Sr at 3.51 Å", "Pt3": "3 Sn (2 at 2.63 and 1 at 2.66 Å), 2 As at 2.63 Å and 5 Sr (4 at 3.57 and 1 at 3.77 Å)", "Sn1": "4 Pt at 2.63 Å and 4 Sr at 3.46 Å", "Sn2": "5 Pt (1 at 2.66 and 4 at 2.67 Å) and 4 Sr at 3.56 Å [1 more Sr at 3.91 Å]", "As": "4 Pt at 2.63 Å and 4 Sr at 3.46 Å [distorted AsPt₄Sr₄ triangular dodecahedron]"}, "lowest_mixture_of_other_formulas": [{"formula": "SrPt2Sn2", "space_group": "P2_1/m", "share_of_atoms": 0.5, "formation_energy_eV_per_atom": -0.862, "structure_is_from": "OQMD"}, {"formula": "SrPtAs", "space_group": "I4_1md", "share_of_atoms": 0.3, "formation_energy_eV_per_atom": -1.164, "structure_is_from": "Alexandria"}, {"formula": "PtSn", "space_group": "P6_3/mmc", "share_of_atoms": 0.2, "formation_energy_eV_per_atom": -0.607, "structure_is_from": "the Materials Project"}], "energy_above_that_mixture_meV_per_atom": 82}, "notes_on_the_results": {"notes": ["The formation energy is relative to fcc Sr (ferromagnetic in r²SCAN, unlike the real metal; the moments lower that metal by about 8 meV per Sr atom), fcc Pt, grey Sn and black As (not its usual form).", "No lower state came from starting with parallel spins."]}, "run_times": {"relaxation_and_ground_state": ["The learned potential PET-MAD, first guess at the structure, which DFT may not use (10 atoms): 11 s on 4 vCPUs (Intel Xeon).", "Our DFT code, r²SCAN single point, 5 runs (10 atoms): from 13 s (144 k-points, light settings) to 29 s (75 k-points, spin-polarised) on 4 vCPUs (AMD EPYC), summing to 1.8 min.", "Our DFT code, r²SCAN relaxation (10 atoms, 192 k-points, 4 steps): 12 s on 16 vCPUs (AMD EPYC).", "Our DFT code, r²SCAN single point with band energies (10 atoms, 196 k-points, bands at 121 k-points): 18 s on 16 vCPUs (AMD EPYC).", "Our DFT code, r²SCAN single point with density of states (10 atoms, 72 k-points, 576-point k-mesh for the density of states): 22 s on 4 vCPUs (AMD EPYC).", "Our DFT code, r²SCAN+SOC single point with density of states (10 atoms, 72 k-points, 576-point k-mesh for the density of states): 33 s on 16 vCPUs (AMD EPYC).", "Together these used 26 vCPU-minutes."]}}